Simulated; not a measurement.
{"material": "amorphous Hf₄₂La₃₁Al₁₅Zr₁₂ oxide", "nominal_atomic_percent": {"Al": 5.42, "Hf": 15.16, "La": 11.19, "O": 63.9, "Zr": 4.33}, "how_its_cells_were_made": "The learned potential PET-MAD-S 1.6 cooled 6 melts of about 99 atoms (starting temperature 4100 to 4500 K) at 90 to 99 K/ps, with its pressure corrected to DFT's, to 45% of their starting temperature, and then to 300 K in a few ps. VASP, in r²SCAN+rVV10 without spin, then relaxed each glass's atoms and volume at 0 K. Springs kept the hot anions from pairing. So fast a quench leaves more disorder than a real glass has, and the composition may really crystallise or unmix.", "cell": "Number 3 of 6. One cell's values scatter about the glass's.", "atoms_in_the_cell": {"Al": 6, "Hf": 15, "La": 12, "O": 65, "Zr": 4}, "structure": {"method": "A learned potential's quench, last relaxed in r²SCAN+rVV10 by our DFT code.", "cubic_cell_side_angstrom": 11.174, "positions_angstrom": {"Al": [[8.33, 6.54, 8.93], [2.93, 0.84, 4.31], [7.79, 5.81, 3.27], [3.77, 3.72, 1.74], [2.05, 6.9, 9.04], [5.26, 6.63, 9.91]], "Hf": [[6.78, 8.45, 4.36], [6.73, 4.06, 0.3], [1.47, 6.06, 1.0], [4.57, 0.86, 7.19], [1.56, 0.56, 9.34], [9.44, 3.09, 2.87], [7.17, 8.85, 0.43], [1.32, 2.79, 0.49], [8.11, 0.91, 5.75], [5.32, 10.73, 2.9], [5.96, 6.37, 6.61], [10.88, 4.32, 9.13], [1.48, 3.76, 3.72], [6.95, 9.36, 8.16], [0.97, 6.16, 6.45]], "La": [[0.45, 1.98, 6.51], [10.35, 9.78, 7.26], [10.76, 7.53, 3.5], [5.21, 0.94, 10.91], [2.99, 9.15, 6.88], [5.71, 3.31, 4.47], [9.22, 1.19, 10.73], [10.52, 8.62, 10.6], [3.39, 3.62, 9.05], [7.17, 3.32, 8.28], [3.27, 8.84, 0.17], [3.46, 6.74, 3.99]], "O": [[5.29, 4.86, 10.11], [3.45, 11.13, 5.74], [1.44, 7.31, 10.57], [10.69, 3.49, 4.59], [6.18, 6.36, 4.5], [2.93, 7.18, 1.73], [1.67, 5.32, 8.43], [1.56, 7.71, 5.17], [8.88, 10.13, 0.65], [7.87, 5.15, 10.12], [1.23, 5.65, 2.96], [8.75, 8.34, 8.59], [4.29, 10.55, 1.3], [4.56, 1.23, 3.7], [9.5, 5.3, 2.65], [8.19, 1.69, 3.85], [2.74, 4.49, 0.45], [0.17, 3.09, 2.2], [2.05, 4.95, 5.38], [7.93, 4.32, 4.28], [2.07, 2.23, 4.92], [5.11, 10.22, 7.72], [5.53, 7.72, 0.07], [8.69, 3.5, 1.0], [0.96, 9.48, 0.99], [7.37, 10.48, 4.5], [8.4, 7.42, 3.71], [10.19, 9.89, 3.16], [6.91, 9.22, 2.37], [4.18, 7.11, 6.39], [6.67, 10.07, 10.07], [8.04, 10.84, 7.45], [6.72, 0.5, 1.76], [10.05, 6.17, 9.5], [7.08, 5.5, 1.69], [4.87, 8.99, 3.96], [3.73, 7.21, 9.26], [6.13, 1.62, 6.15], [10.05, 0.39, 5.8], [0.09, 4.55, 0.05], [1.88, 11.07, 3.33], [5.27, 3.06, 1.25], [1.17, 7.84, 7.83], [2.51, 2.6, 2.19], [0.99, 2.75, 9.44], [10.94, 4.36, 7.1], [5.18, 2.04, 8.72], [3.0, 1.87, 10.65], [8.65, 2.75, 6.49], [10.78, 6.96, 1.18], [5.54, 4.42, 6.64], [2.85, 10.32, 9.52], [1.09, 10.96, 7.41], [3.89, 4.45, 3.33], [10.71, 10.8, 9.41], [2.75, 1.7, 7.81], [6.45, 7.08, 8.64], [7.1, 2.3, 10.47], [10.36, 6.39, 5.59], [6.9, 8.3, 6.35], [9.78, 1.13, 1.97], [0.6, 0.95, 0.23], [9.49, 2.95, 9.13], [8.11, 5.55, 7.32], [8.45, 7.43, 0.03]], "Zr": [[9.33, 5.58, 0.59], [9.3, 4.62, 5.86], [8.43, 10.94, 2.67], [0.41, 10.97, 2.07]]}}, "density": {"method": "The volume that VASP's r²SCAN+rVV10 gave after the learned potential's quench.", "known_error": "It was 4% from the measured density (root mean square) in 45 oxide glasses and dense films.", "g_per_cm3": 7.03}, "thermal_conductivity": {"method": "Calculated by the harmonic theory of Allen and Feldman, in r²SCAN+rVV10 without spin, by our plane-wave PAW DFT code. That relaxed the cell's atoms again at its volume, to 0.003 eV/Å, and found its force constants by perturbation theory, at 500 eV and Γ. They were interpolated to 4×4×4 wavevectors, with the long-ranged forces of the Born charges. A mode's diffusivity sums its couplings to the others by the heat flux, and we gave that sum's delta function a Gaussian's standard deviation of 1 meV, which is four spacings of the lower half of the modes. The modes have Bose–Einstein statistics, and the structure is frozen at every temperature. Anharmonicity, the long free paths of sound waves, any electrons' heat and a film's interfaces are left out.", "known_error": "It usually reads low, and it failed its check on films. For about 55 bulk oxide glasses at room temperature, it gave a median 0.8 of the measured value, and 0.65 to 1.1 for eight in ten. About a quarter of those were measured as diffusivities, which we multiplied by our own heat capacities. For 19 oxide and nitride films the median was 0.8 too, but that range was 0.5 to 1.6, and it predicted the changes between one laboratory's films no better than assuming none. In–Zn and In–Ga–Zn oxides read 0.45 to 0.75, and no oxide of Hf or Zr could be checked. Other temperatures are nearly unchecked, and the cold values can be much lower still, as Si₃N₄'s was at 100 K.", "at_300_k_w_per_m_k": 0.768, "along_x_y_and_z_at_300_k_w_per_m_k": [0.759, 0.767, 0.778], "by_temperature_w_per_m_k": {"100 K": 0.394, "150 K": 0.536, "200 K": 0.64, "250 K": 0.715, "300 K": 0.768, "400 K": 0.833, "500 K": 0.869, "600 K": 0.891}}, "dielectric_response": {"method": "Perturbation theory in r²SCAN+rVV10 by our DFT code, on a shifted 2×2×2 mesh, with the ions' part from the harmonic modes at Γ. One soft mode can dominate that part in a cell.", "known_error": "These weren't themselves checked against measurements. In 356 oxide cells both constants were a median 2% above those of a method in VASP, whose static constant erred by about 25% against measured oxides. That one was 1.6 to 1.8 times too high for five of nine films with much La or Zr, and only 0.4 to 0.6 of the four highest measured constants, those of Nb₂O₅, SrTa₂O₆, LaLuO₃ and a bismuth borate.", "electronic_dielectric_constant": 4.06, "static_dielectric_constant": 19.1, "mean_born_charges_e": {"Al": 2.9, "Hf": 4.74, "La": 4.17, "O": -2.43, "Zr": 4.77}}, "run_times": ["r²SCAN+rVV10 relaxation, perturbation theory with a field and Allen–Feldman sums in our DFT code (102 atoms): 783 s on 16 vCPUs (AMD EPYC)."]}